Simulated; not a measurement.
{"formula": "Na4HF3", "space_group": "Pm-3m", "property": "orbital make-up of the electronic states", "method": {"name": "r²SCAN, with Löwdin's projections of the states", "program": "our DFT code", "known_error": "In our tests on 61 crystals, our DFT code and VASP agreed within 0.05 eV on a centre and 1 point on a share nine times in ten, but another choice of orbitals often changes a share by 10 to 60% of itself, and typically moves a centre by 0.1 eV, or by 0.3 for an early metal's d and 0.7 for a metal's p."}, "notes": ["Our DFT code projects the states on free atoms' orbitals, made orthogonal by Löwdin's method, and our own script averages over energy, so counts and shares are approximate.", "A shell's centre is the mean energy of the middle 80% of its filled states, over all its element's atoms, and its marks are the means around their 10% and 90% points. Its count includes its share of the bonds, so a formally empty shell has one too.", "What a shell has below the lowest energy that is counted, as in the 2s bands of N, O and F, is left out, so its count can be short.", "Energies are from the valence-band top, and states are counted down to −12 eV. A shell may have gaps between its marks, so its centre is a mean and needn't be a level. Weight in a distant band can pull a mark far out, and the centre too.", "The shares of the highest filled and the lowest empty state are means over any states that are degenerate with them. Those within 0.3 eV can differ, since a flatter band nearby can outweigh that state.", "The remaining notes are on the crystal's structure and ground state.", "The gap in r²SCAN is typically 20 to 30% too narrow, by our tests."], "caution": "Some of these results are doubtful; see the notes after them.", "values": {"filled_shells": {"H 1s": {"electrons_per_atom": 1.6, "centre_eV": -0.16, "lower_mark_eV": -0.8, "upper_mark_eV": 0.0}, "F 2p": {"electrons_per_atom": 5.8, "centre_eV": -2.94, "lower_mark_eV": -3.5, "upper_mark_eV": -2.6}}, "shares_within_0.3_eV_of_the_valence_band_top_percent": {"H 1s": 77, "F 2p": 9, "the rest": 14}, "shares_within_0.3_eV_of_the_conduction_band_bottom_percent": {"F 2p": 4, "H 1s": 2, "the rest": 94}, "shares_of_the_highest_filled_state_percent": {"H 1s": 81, "F 2p": 9, "the rest": 11}, "shares_of_the_lowest_empty_state_percent": {"F 2p": 4, "the rest": 96}}, "structure": {"cell": {"a": 4.631}, "sites": [["Na", "1a", 0, 0, 0], ["Na", "3c", 0, 0.5, 0.5], ["H", "1b", 0.5, 0.5, 0.5], ["F", "3d", 0.5, 0, 0]], "relaxed_in": "r²SCAN", "starting_structure": "a calculated one from the Alexandria database"}, "ground_state": {"method": "r²SCAN", "program": "our DFT code", "energy_above_hull_meV_per_atom": 5, "magnetic_order": "none"}, "notes_on_the_results": {"notes": ["The rest of the states lies in shells that aren't named, such as most elements' outer s, or in no orbital, as between the atoms. At the conduction-band bottom it is so large that the named shells are a poor description. Most metals' empty p shells aren't projected on, so their neighbours' counts and shares take in part of that weight."]}, "run_times": {"this_property": ["Our DFT code, r²SCAN single point with density of states (8 atoms, 6×6×6 k-mesh, 12×12×12 k-mesh for the density of states): 11 s on 4 vCPUs (Intel Xeon)."]}}